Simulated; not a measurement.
{"formula": "IrNb4S8", "space_group": "P6_3/mmc", "property": "relaxed structure and formation energy", "method": {"name": "r²SCAN", "program": "dft", "known_error": "On compounds other than oxides and halides in our tests, it missed measured formation enthalpies by 0.06 eV per atom and volumes by 1.6% on average. Its competing phases and elements may have used any of our builds. Put on one zero, their energies agreed within 0.13 meV per atom in nine of ten, but about one magnetic run in fifty ended in another state."}, "notes": ["A learned potential took the relaxation's first steps, and DFT finished it. No distortion of lower symmetry was looked for, except any that an order of spins or orbitals brings, so the crystal may be unstable against one.", "The values with spin–orbit coupling rest on a further run, with no atom moved. All the others leave it out.", "The hull is built from a list of measured and predicted phases of these elements, in the same method. Most of those were relaxed by a learned potential and then loosely by DFT, which in a few left the potential's cell as it was.", "In our tests the cohesive energies of 22 transition metals missed by 0.4 eV per atom on average, and a compound carries its elements' errors in proportion.", "The states at the Fermi level are averaged over about 0.1 eV.", "A label such as Nb1 counts that element's sites, in the structure's order.", "The formation energy is relative to fcc Ir, bcc Nb and orthorhombic S₈.", "Our list of phases has no other structure of this formula, so none was compared."], "structure": {"cell": {"a": 6.68, "c": 11.958}, "sites": [["Ir", "2a", 0, 0, 0], ["Nb", "2b", 0, 0, 0.25], ["Nb", "6h", 0.4915, 0.983, 0.25], ["S", "4f", "1/3", "2/3", 0.1148], ["S", "12k", 0.1663, 0.3326, 0.6202]], "relaxed_in": "r²SCAN", "before_relaxation": {"source": "a guess, made by putting other elements into another crystal's structure, and relaxing or resizing it with learned potentials", "space_group": "P6_3/mmc", "cell": {"a": 6.692, "c": 11.989}, "sites": [["Ir", "2a", 0, 0, 0], ["Nb", "2b", 0, 0, 0.25], ["Nb", "6h", 0.4895, 0.979, 0.25], ["S", "4f", "1/3", "2/3", 0.1133], ["S", "12k", 0.1667, 0.3334, 0.6206]]}}, "values": {"formation_energy_eV_per_atom": -1.179, "energy_above_hull_meV_per_atom": 0, "cohesive_energy_eV_per_atom": 5.52, "band_gap_eV": 0.0, "states_at_fermi_level_per_eV_per_atom": 0.23, "unenhanced_sommerfeld_coefficient_mJ_per_K2_per_mol_of_atoms": 0.55, "density_g_per_cm3": 5.9, "volume_Å3_per_atom": 17.77, "magnetic_order": "none", "formation_energy_with_spin_orbit_eV_per_atom": -1.179, "band_gap_with_spin_orbit_eV": 0.0, "states_at_fermi_level_with_spin_orbit_per_eV_per_atom": 0.24, "dimensions_of_bonding": 3, "is_polar": false, "nearest_neighbours_Å": {"Ir–S": 2.4, "Nb–S": 2.44}, "neighbours": {"Ir": "6 S at 2.40 Å and 2 Nb at 2.99 Å [IrS₆ octahedron]", "Nb1": "6 S at 2.47 Å, 2 Ir at 2.99 Å and 6 Nb at 3.34 Å [NbS₆ trigonal prism]", "Nb2": "6 S (2 at 2.44 and 4 at 2.52 Å) and 6 Nb (2 at 3.17, 2 at 3.34 and 2 at 3.51 Å) [NbS₆ trigonal prism]", "S1": "3 Nb at 2.44 Å", "S2": "1 Ir at 2.40 Å and 3 Nb (1 at 2.47 and 2 at 2.52 Å)"}, "lowest_mixture_of_other_formulas": [{"formula": "Nb3S5", "space_group": "P1", "share_of_atoms": 0.663, "formation_energy_eV_per_atom": -1.31, "structure_is_from": "the Materials Project"}, {"formula": "NbIrS4", "space_group": "Pmn2_1", "share_of_atoms": 0.302, "formation_energy_eV_per_atom": -0.907, "structure_is_by_analogy": true}, {"formula": "NbIr3", "space_group": "P6_3/mmc", "share_of_atoms": 0.035, "formation_energy_eV_per_atom": -0.687, "structure_is_by_analogy": true}], "energy_above_that_mixture_meV_per_atom": -12}, "notes_on_the_results": {"notes": ["Through its 6 S, Ir shares faces with 2 Nb, and corners with 12 Nb. Through its 6 S, Nb1 shares faces with 2 Ir, and edges with 6 Nb. Through its 6 S, Nb2 shares edges with 6 Nb, and corners with 4 Ir.", "The NbIr₃ in the mixture lies 9 meV per atom below a measured form, which is in space group Pm-3m (COD 1538111).", "The relaxed crystal is itself among the listed phases, one built by analogy with a form of CoNb₄S₈.", "No lower state came from starting with parallel or opposed spins."]}, "run_times": {"relaxation_and_ground_state": ["The learned potential PET-MAD, first guess at the structure, which DFT may not use (26 atoms): 9 s on 4 vCPUs (Intel Xeon).", "r²SCAN single point, 4 runs (26 atoms): from 13 s (108 k-points, light settings) to 34 s (32 k-points, spin-polarised) on 4 vCPUs (AMD EPYC), summing to 80 s.", "r²SCAN single point, 8 runs: from 8 s (26 atoms, 81 k-points, spin-polarised, light settings) to 43 s (52 atoms, 54 k-points, spin-polarised, light settings) on 16 vCPUs (AMD EPYC), summing to 2.7 min.", "r²SCAN relaxation (26 atoms, 144 k-points, 5 steps): 19 s on 16 vCPUs (AMD EPYC).", "r²SCAN single point with band energies (26 atoms, 144 k-points, bands at 64 k-points): 20 s on 16 vCPUs (AMD EPYC).", "r²SCAN single point with density of states (26 atoms, 75 k-points, 600-point k-mesh for the density of states): 13 s on 16 vCPUs (AMD EPYC).", "r²SCAN+SOC single point with density of states (26 atoms, 75 k-points, 600-point k-mesh for the density of states): 47 s on 16 vCPUs (AMD EPYC).", "Together these used 76 vCPU-minutes."]}}